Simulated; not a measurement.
{"material": "amorphous Ti₅₆Ni₃₂Fe₁₂", "nominal_atomic_percent": {"Fe": 12.0, "Ni": 32.0, "Ti": 56.0}, "how_its_cells_were_made": "The learned potential PET-OMat-S 1.0 cooled 6 melts of about 100 atoms (starting temperature 1600 to 1700 K) at 12 to 14 K/ps, with its pressure corrected to DFT's, to 45% of their starting temperature, and then to 300 K in a few ps. VASP, in r²SCAN at one k-point, with collinear spin from a ferromagnetic start, then relaxed each glass's atoms and volume at 0 K. So fast a quench leaves more disorder than a real glass has, and the composition may really crystallise or unmix.", "cell": "Number 3 of 6. One cell's values scatter about the glass's.", "atoms_in_the_cell": {"Fe": 12, "Ni": 32, "Ti": 56}, "structure": {"method": "A learned potential's quench, relaxed in r²SCAN by VASP.", "cubic_cell_side_angstrom": 11.197, "positions_angstrom": {"Fe": [[2.29, 9.14, 7.82], [7.32, 8.97, 4.44], [10.32, 6.76, 6.73], [11.02, 0.57, 4.14], [5.36, 6.33, 0.35], [6.27, 5.5, 6.77], [6.08, 1.82, 3.89], [6.23, 2.27, 11.11], [5.39, 8.02, 5.34], [10.43, 8.18, 2.26], [0.72, 0.72, 1.95], [10.93, 2.12, 8.94]], "Ni": [[8.16, 7.43, 6.16], [1.07, 10.41, 5.71], [3.12, 0.3, 6.64], [7.6, 0.97, 7.49], [4.9, 9.76, 7.44], [2.92, 7.35, 3.91], [9.99, 2.8, 4.99], [9.94, 0.37, 0.05], [0.48, 9.8, 0.85], [5.36, 4.23, 4.25], [3.71, 1.51, 10.57], [3.88, 2.56, 3.25], [4.66, 3.79, 7.48], [1.13, 4.51, 1.42], [8.51, 3.58, 1.05], [8.85, 4.89, 5.71], [7.43, 5.65, 2.03], [6.89, 10.63, 2.89], [7.69, 10.33, 0.46], [0.54, 7.89, 4.84], [6.89, 3.49, 8.52], [9.79, 1.97, 2.66], [1.89, 3.27, 10.26], [3.91, 7.39, 7.49], [5.43, 0.02, 10.71], [9.41, 4.09, 9.75], [2.2, 4.12, 6.24], [9.99, 0.32, 6.47], [8.76, 8.39, 8.5], [0.6, 7.33, 0.25], [2.21, 7.06, 9.47], [1.0, 0.04, 8.07]], "Ti": [[9.8, 11.08, 8.87], [5.58, 3.83, 1.71], [0.43, 5.01, 10.43], [1.16, 0.76, 10.54], [9.54, 6.83, 4.1], [5.38, 1.36, 8.18], [1.2, 9.25, 9.89], [2.78, 5.04, 8.42], [8.37, 5.69, 8.15], [5.53, 9.17, 0.88], [5.5, 11.19, 5.44], [7.89, 3.55, 3.61], [2.6, 2.47, 1.26], [5.08, 6.77, 2.69], [9.46, 6.2, 0.65], [3.39, 10.85, 9.11], [2.5, 2.24, 8.25], [0.29, 4.98, 5.09], [8.25, 0.81, 4.64], [1.06, 2.77, 3.56], [4.29, 8.38, 9.84], [9.19, 2.74, 7.33], [0.91, 6.55, 2.73], [10.72, 2.66, 0.46], [1.5, 6.93, 6.8], [9.54, 8.92, 10.94], [7.85, 8.16, 2.12], [2.91, 7.98, 1.27], [7.2, 4.63, 10.7], [10.76, 6.98, 9.04], [1.25, 9.54, 3.16], [3.18, 5.56, 0.22], [4.02, 5.8, 5.62], [4.53, 9.54, 3.25], [6.66, 2.93, 6.01], [5.05, 0.84, 1.84], [6.82, 10.1, 9.36], [7.21, 7.49, 10.54], [10.19, 4.5, 2.67], [4.57, 3.58, 10.06], [10.89, 9.11, 7.21], [5.31, 5.9, 9.18], [3.12, 9.13, 5.55], [3.82, 2.46, 5.65], [2.72, 0.5, 3.86], [9.6, 10.53, 2.26], [0.82, 1.77, 6.23], [7.85, 9.92, 6.72], [9.84, 9.5, 4.72], [8.14, 1.8, 9.95], [0.04, 4.41, 7.73], [7.69, 1.39, 1.62], [3.02, 10.55, 0.88], [6.89, 6.11, 4.53], [3.04, 4.76, 3.17], [6.35, 7.83, 7.69]]}}, "density": {"method": "The volume that VASP's r²SCAN gave after the learned potential's quench.", "known_error": "Against 31 measured amorphous metals it was 3% high on average, and its root-mean-square error in a change was 9%.", "g_per_cm3": 6.18}}